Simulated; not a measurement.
{"formula": "YPO4", "space_group": "I4_1/amd", "property": "point defect", "of": {"defect": "Ni on Y's site"}, "method": {"name": "r²SCAN supercell at one k-point, searched from several starting structures in PBEsol, relaxed in VASP, given its energies by single points in our DFT code, corrected for its size, and set against HSE06's band edges", "program": "VASP 6.6.1 for the supercells' structures, with our DFT code for their energies, our DFT code for the band edges and the permittivity, and pydefect 0.10.1 for the correction", "known_error": "Twenty-nine levels of Ti to Cu, nearly all in tetrahedral semiconductors, were 0.2 eV from measured ones on average, but both in gaps of over 3.5 eV were 0.8 too high; formation energies were 0.5 eV off for Schottky and Frenkel pairs, nearly all in halides, and a like calculation of neutral oxygen vacancies was 0.8 eV off. All those tests but the oxygen vacancies' had VASP's energies for the supercells, and not our DFT code's. The cells weren't relaxed again in our DFT code, which would usually change the energies only slightly. A capture's relaxation and emission peak are more sensitive to that."}, "notes": ["Charges from +1 to −3 were calculated, in a supercell of 72 atoms whose images lie 9.8 Å apart. There, at one mean-value k-point, away from Γ, VASP relaxed 28 defect structures with PBEsol, and then, with r²SCAN, the best at each charge that the defect held. A relaxation stops, often at its first step in the second functional, once it is predicted to gain under 4 meV more in the first or 8 meV in the second, and that gain is counted. One that runs out of steps may have up to 50 meV left. The size correction (after Kumagai and Oba) uses a static permittivity of 8.2 to 9.3 by axis.", "The remaining notes are on the crystal's structure and ground state.", "The gap in r²SCAN is typically 20 to 30% too narrow, by our tests."], "caution": "Some of these results are doubtful; see the notes after them.", "values": {"host_band_gap_eV": 7.82, "stable_charges": [1, 0, -1, -2, -3], "transition_levels": [{"charges": "+1/0", "above_valence_band_eV": 0.56, "below_conduction_band_eV": 7.26}, {"charges": "0/-1", "above_valence_band_eV": 1.24, "below_conduction_band_eV": 6.59}, {"charges": "-1/-2", "above_valence_band_eV": 5.58, "below_conduction_band_eV": 2.25}, {"charges": "-2/-3", "above_valence_band_eV": 7.2, "below_conduction_band_eV": 0.63}], "formation_energy_with_fermi_level_at_valence_band_top_eV": {"+1": 2.33, "0": 2.89, "-1": 4.12, "-2": 9.7, "-3": 16.9}, "formation_energy_with_fermi_level_in_mid_gap_eV": 0.21, "growth_for_these_energies": {"favours_the_defect": "most", "chemical_potentials_from_elements_at_0_K_eV": {"Ni": -1.61, "Y": -9.92}, "in_equilibrium_with": ["O₂ gas at 1000 K and 1 bar", "solid Ni₂P₂O₇ from the Materials Project"]}, "unpaired_electrons": {"+1": 2, "0": null, "-1": 2, "-2": 1, "-3": 0}, "capture_of_a_carrier": {"charge_before": -2, "captures": "hole", "zero_phonon_line_eV": 5.58, "relaxation_energy_eV": 1.42, "mean_phonon_energy_meV": 60, "huang_rhys_factor": null, "classical_barrier_to_nonradiative_capture_eV": 3.05, "emission_peak_if_radiative_eV": 4.16, "emission_width_at_300_K_eV": 0.76}}, "structure": {"origin_choice": 2, "cell": {"a": 6.904, "c": 6.026}, "sites": [["Y", "4a", 0, 0.75, 0.125], ["P", "4b", 0, 0.25, 0.375], ["O", "16h", 0, 0.0754, 0.2157]], "relaxed_in": "r²SCAN", "starting_structure": "a measured one from the Crystallography Open Database"}, "ground_state": {"method": "r²SCAN", "program": "our DFT code", "energy_above_hull_meV_per_atom": 0, "magnetic_order": "none"}, "notes_on_the_results": {"notes": ["Aligned by the mean electrostatic potential, HSE06's valence-band top lies 0.83 eV below r²SCAN's, and its conduction-band bottom 0.38 eV above r²SCAN's, whose gap is 6.61 eV with the supercell's settings. Unless it is said below, a deep level stays put while those edges move, so its depth changes by that edge's shift.", "The formation energies and levels are from single points in our DFT code with r²SCAN, at the same k-point, on the structures that VASP relaxed: the perfect cell's and the defect's at charges of +1, 0, −1, −2 and −3. The elements' energies are our DFT code's too, as the chemical potentials are. The structures, the spins, the orbitals that decide which states count and the relaxation that follows a capture are VASP's. So are r²SCAN's own gap and band edges above, and the energy by which the perfect crystal traps a carrier, which therefore compares only roughly with the energies here.", "At a charge of −1, with two unpaired electrons and 88% of the atoms' spin on one Ni, it has 5 O at 2.02 to 2.22 Å, where Y had 8 O at 2.31 to 2.38 Å (of which 3 O are now 2.59 to 2.85 Å away), and lies 0.4 Å off the site. At a charge of −2, with one unpaired electron and 92% of the atoms' spin on one Ni, it has 4 O at 1.94 to 2.16 Å, where Y had 8 O at 2.31 to 2.38 Å (of which 4 O are now 3.07 to 3.16 Å away), and lies 1.0 Å off the site. At a charge of 0, with three unpaired electrons and 63% of the atoms' spin on one Ni, it has 5 O at 1.96 to 2.12 Å, where Y had 8 O at 2.31 to 2.38 Å (of which 3 O are now 2.68 to 2.83 Å away), and lies 0.5 Å off the site. At a charge of +1, with two unpaired electrons and 51% of the atoms' spin on one Ni, it has 5 O at 1.92 to 2.10 Å, where Y had 8 O at 2.31 to 2.38 Å (of which 3 O are now 2.75 to 2.96 Å away), and lies 0.6 Å off the site. At a charge of −3, it has 3 O at 1.86 to 2.55 Å, where Y had 8 O at 2.31 to 2.38 Å (of which 5 O are now 2.60 to 3.55 Å away), and lies 1.5 Å off the site.", "At a charge of −2 the defect can capture a hole from the valence-band top, which frees 5.58 eV. The atoms then move, by 8.5 amu^½ Å in mass-weighted distance, and give 1.42 eV to phonons, so the emission peaks at 4.16 eV. Of that relaxation, 0.41 eV is the correction for the cell's size, mostly for the ions' polarisation beyond it. The motion and its forces are only those within the cell. By the forces that set off that motion, the phonons' mean energy is 60 meV, and so the Huang–Rhys factor is 24. That makes the band 0.68 eV wide at half its height in the cold, and 0.76 eV at 300 K. The two states' parabolas cross 3.1 eV up, which is the classical barrier to capture without light. Any error in HSE06's gap passes into these energies. Stiff modes rule the phonons' mean energy, and far softer ones the atoms' motion, so that Huang–Rhys factor can't be trusted. This isn't the light of a transition within Ni's own d or f shells, which wasn't calculated. The hole is taken from its band's edge, though by this method it first traps itself in this crystal, by 0.53 eV, which would lower the zero-phonon line by as much. In our tests in GaN, this method's emission peaks were 0.15 to 0.9 eV too low.", "Where Ni has a partly filled d or f shell, its levels are less sure, since r²SCAN misplaces such a shell. The spin isn't settled, since with one unpaired electron the charge of 0 lies only about 0.04 eV higher than with three.", "O₂ is taken as no richer than at 1000 K and 1 bar, and all else is at 0 K. With the Fermi level less than 3.70 eV below the conduction-band bottom its energy is below zero, so it would form until it had pushed the Fermi level back.", "The size correction reaches 2.0 eV, so the energy at a charge of −3 is less sure. The level (+1/0) lies inside r²SCAN's own valence band, and would leave the gap if it moved with that edge to HSE06's. By this method, the last hole at a charge of +1 is bound hardly more deeply, if at all, than one that traps itself in the perfect crystal, which gains 0.53 eV with its self-interaction avoided. So it may belong or pass to the host, and that charge may not be stable. By this method, the last electron at a charge of −3 is bound hardly more deeply, if at all, than one that traps itself in the perfect crystal, which gains 0.53 eV with its self-interaction avoided. So it may belong or pass to the host, and that charge may not be stable. Only the nearest neighbours are listed, so longer bonds may be left out. HSE06 often makes so wide a gap too narrow, by a few tenths of an eV or, in the widest, by over 2 eV, so levels may lie further from one edge or both than is given, and one just inside the true gap may be missed. The edges' error also passes into the formation energies of charged states, and of those with a shallow or localised carrier.", "The remaining notes are on the crystal's structure and ground state.", "Learned potentials relaxed some other structures of this formula and put them higher, and DFT didn't calculate them, so one may still be lower."]}, "run_times": {"this_property": ["Our DFT code, r²SCAN single point, 7 runs: from 6 s (12 atoms, 4×4×4 k-mesh) to 68 s (72 atoms, 1 k-point, spin-polarised, charged cell) on 4 vCPUs, summing to 4.0 min.", "Our DFT code, HSE06 single point with band energies (12 atoms, 32 k-points, bands at 3 k-points): 19 s on 16 vCPUs (AMD EPYC).", "Our DFT code, r²SCAN single point with band energies (12 atoms, 5×5×5 k-mesh, bands at 4 k-points): 7 s on 4 vCPUs (AMD EPYC).", "Our DFT code, r²SCAN DFPT Γ-point phonons, permittivity and Born charges with their ground state (12 atoms, 4×4×4 k-mesh, further k-points of its own for the field's response): 24 s on 16 vCPUs (Intel Xeon).", "pydefect, finite-size charge corrections, 30 runs: 2 to 4 s each on 4 vCPUs (AMD EPYC), summing to 75 s.", "Its runs, timed or not, include those on the perfect crystal, and any on an element, but not those behind its hull of competing phases."]}}